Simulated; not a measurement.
{"formula": "MgSO4·5H2O", "space_group": "P-1", "property": "phonon spectrum", "method": {"name": "harmonic phonons by finite displacements in r²SCAN+rVV10", "program": "The DFT code for the forces and phonopy 4.13 for the interpolation, with our own scripts for the force constants and sums", "known_error": "In our tests of r²SCAN on insulators without moments, the highest optical frequency at Γ, without any longitudinal shift, was typically 1.3% from the measured one (91 crystals) and the entropy at 298 K 1.2% (62), with nine in ten within about 6 and 4%, but one soft polar mode was 30% too low."}, "notes": ["The force constants are from frozen waves at 8 distinct wavevectors, on a superlattice that is at least 10 Å across.", "The LO–TO splitting is from Born charges and ε∞ found by perturbation theory with r²SCAN.", "The optical frequencies at Γ are without the shift of the longitudinal modes.", "The sums over the modes are given whether or not the crystal survives to each temperature, and leave out anharmonicity and thermal expansion.", "An instability between the calculated wavevectors could be missed, as could a weak one to a uniform strain.", "The Debye temperature is that of a Debye spectrum with the same mean frequency, and can lie far from the usual one, which rests on the sound waves.", "The dispersion's lines are in the reciprocal axes of the conventional cell, and run from Γ up to the wave that doubles the primitive cell. A point with * is interpolated, which is least sure for the lowest branches, and can make a real mode imaginary. At ζ = 0 the longitudinal modes have their shift for that direction. Only the lowest and the highest modes are listed, and … stands for the rest.", "Wavevectors q are in the reciprocal axes of the conventional cell.", "The remaining notes are on the crystal's structure and ground state.", "The gap in r²SCAN+rVV10 is typically 20 to 30% too narrow, by our tests."], "caution": "Some of these results are doubtful; see the notes after them.", "structure": {"cell": {"a": 5.488, "b": 6.603, "c": 10.523, "alpha": 69.03, "beta": 82.24, "gamma": 78.84}, "sites": [["Mg", "1a", 0, 0, 0], ["Mg", "1b", 0, 0, 0.5], ["H", "2i", -0.0207, 0.4082, 0.348], ["H", "2i", 0.1946, 0.249, 0.5799], ["H", "2i", 0.1574, 0.8182, 0.7942], ["H", "2i", 0.2177, 0.3186, 0.9841], ["H", "2i", 0.2931, 0.6208, 0.6383], ["H", "2i", 0.2618, 0.3068, 0.8351], ["H", "2i", 0.1712, 0.4849, 0.1277], ["H", "2i", 0.4306, 0.0779, 0.5831], ["H", "2i", 0.2553, 0.2335, 0.2054], ["H", "2i", 0.3766, 0.7587, 0.8859], ["S", "2i", 0.2848, 0.7705, 0.2808], ["O", "2i", 0.1251, 0.7042, 0.6402], ["O", "2i", 0.1385, 0.294, 0.9134], ["O", "2i", 0.2753, 0.1393, 0.5389], ["O", "2i", 0.2162, 0.8532, 0.8657], ["O", "2i", 0.0903, 0.6323, 0.3426], ["O", "2i", 0.2475, 0.9502, 0.3415], ["O", "2i", 0.2725, 0.8749, 0.1318], ["O", "2i", 0.2964, 0.3584, 0.1264], ["O", "2i", 0.4657, 0.3572, 0.6903]], "relaxed_in": "r²SCAN+rVV10", "starting_structure": "a calculated one from the Materials Project"}, "values": {"has_imaginary_modes": false, "highest_frequency_cm-1": 3672, "optical_frequencies_at_gamma_cm-1": [82, 87, 89, 96, 101, 107, 122, 124, 128, 132, 140, 146, 147, 153, 161, 164, 167, 173, 177, 187, 190, 200, 201, 208, 217, 231, 231, 234, 242, 242, 248, 252, 263, 290, 295, 304, 309, 341, 346, 354, 392, 402, 407, 425, 429, 440, 442, 449, 461, 465, 472, 482, 511, 513, 525, 539, 546, 549, 571, 575, 589, 590, 607, 609, 622, 633, 642, 647, 654, 665, 670, 683, 705, 714, 730, 731, 763, 769, 810, 819, 821, 908, 914, 944, 985, 992, 997, 1077, 1081, 1143, 1146, 1160, 1195, 1626, 1630, 1631, 1647, 1647, 1656, 1669, 1680, 1708, 1708, 3314, 3319, 3323, 3348, 3378, 3386, 3478, 3479, 3501, 3503, 3537, 3538, 3564, 3570, 3583, 3588, 3613, 3622, 3657, 3663], "highest_longitudinal_frequency_at_gamma_cm-1": 3672, "frequencies_at_zone_boundary_cm-1": {"q = (0, 0, 1/2)": [44, 46, 50, 55, 82, 83, 99, 101, 106, 118, 123, 129, 130, 134, 147, 148, 156, 159, 164, 173, 177, 180, 190, 191, 198, 204, 210, 214, 221, 234, 234, 239, 250, 253, 253, 264, 290, 297, 304, 322, 343, 344, 357, 400, 402, 408, 426, 434, 437, 449, 449, 450, 474, 478, 478, 504, 523, 526, 539, 547, 557, 575, 578, 585, 588, 605, 614, 627, 638, 647, 647, 657, 662, 682, 689, 711, 713, 733, 738, 763, 778, 812, 823, 826, 914, 925, 947, 985, 995, 997, 1082, 1082, 1142, 1146, 1194, 1195, 1630, 1630, 1630, 1647, 1647, 1657, 1669, 1681, 1709, 1710, 3314, 3319, 3323, 3355, 3386, 3404, 3478, 3480, 3501, 3503, 3538, 3539, 3564, 3571, 3588, 3589, 3613, 3623, 3663, 3663], "q = (0, 1/2, 0)": [49, 58, 67, 78, 100, 106, 109, 110, 113, 117, 127, 129, 132, 136, 145, 149, 152, 154, 161, 164, 171, 175, 190, 196, 201, 207, 210, 217, 218, 222, 232, 235, 238, 250, 255, 257, 293, 294, 307, 314, 345, 349, 354, 392, 403, 405, 426, 434, 437, 438, 448, 461, 468, 481, 488, 502, 525, 530, 534, 542, 561, 575, 577, 594, 603, 609, 612, 618, 626, 636, 649, 651, 661, 687, 697, 698, 701, 725, 733, 764, 776, 814, 821, 827, 909, 920, 935, 985, 997, 1000, 1091, 1106, 1143, 1149, 1179, 1189, 1628, 1632, 1640, 1643, 1647, 1660, 1669, 1686, 1701, 1716, 3314, 3323, 3335, 3342, 3375, 3388, 3485, 3488, 3503, 3508, 3535, 3542, 3568, 3576, 3589, 3596, 3616, 3622, 3659, 3660], "q = (1/2, 0, 0)": [49, 63, 85, 91, 99, 103, 108, 117, 118, 118, 127, 132, 139, 143, 149, 155, 160, 162, 166, 172, 176, 180, 183, 196, 196, 200, 211, 218, 220, 227, 234, 236, 241, 243, 244, 254, 283, 293, 314, 320, 340, 348, 356, 388, 389, 419, 422, 432, 441, 444, 453, 455, 465, 480, 486, 502, 507, 533, 536, 547, 553, 572, 583, 591, 602, 609, 611, 616, 625, 644, 655, 660, 678, 685, 698, 700, 719, 728, 754, 757, 792, 803, 816, 818, 909, 912, 944, 982, 996, 1000, 1075, 1076, 1164, 1169, 1180, 1201, 1629, 1630, 1638, 1641, 1649, 1661, 1672, 1678, 1698, 1702, 3315, 3324, 3328, 3341, 3382, 3388, 3481, 3485, 3504, 3518, 3532, 3542, 3572, 3574, 3584, 3588, 3620, 3635, 3663, 3668], "q = (1/2, 0, 1/2)": [55, 69, 85, 90, 94, 106, 110, 114, 117, 121, 129, 138, 142, 142, 149, 152, 154, 160, 164, 170, 172, 179, 194, 196, 200, 200, 207, 215, 224, 224, 230, 231, 242, 244, 251, 254, 283, 298, 306, 323, 337, 347, 358, 384, 395, 416, 424, 429, 436, 445, 453, 459, 471, 481, 487, 500, 509, 530, 536, 543, 553, 576, 585, 590, 595, 606, 612, 624, 629, 641, 656, 663, 677, 680, 692, 701, 718, 740, 745, 759, 791, 805, 815, 823, 906, 915, 942, 982, 995, 1001, 1075, 1076, 1160, 1165, 1188, 1199, 1626, 1633, 1638, 1641, 1650, 1659, 1669, 1681, 1697, 1702, 3315, 3324, 3329, 3341, 3378, 3392, 3482, 3484, 3506, 3514, 3532, 3543, 3572, 3574, 3584, 3587, 3620, 3633, 3660, 3672], "q = (0, 1/2, 1/2)": [57, 72, 73, 79, 91, 100, 101, 102, 118, 123, 125, 128, 134, 140, 140, 147, 149, 149, 165, 169, 172, 176, 193, 198, 198, 204, 210, 212, 220, 225, 228, 239, 239, 246, 256, 260, 294, 295, 308, 318, 345, 348, 354, 395, 402, 405, 427, 428, 433, 440, 450, 462, 472, 481, 483, 512, 517, 528, 536, 544, 558, 572, 574, 593, 606, 608, 618, 628, 629, 630, 649, 652, 669, 671, 694, 695, 707, 722, 729, 770, 770, 813, 821, 825, 913, 914, 942, 985, 997, 1001, 1090, 1110, 1146, 1148, 1164, 1198, 1630, 1632, 1635, 1647, 1650, 1657, 1670, 1686, 1703, 1713, 3313, 3324, 3334, 3343, 3378, 3387, 3484, 3491, 3503, 3508, 3534, 3543, 3569, 3574, 3589, 3597, 3614, 3622, 3660, 3661], "q = (1/2, 1/2, 0)": [63, 82, 82, 88, 90, 95, 106, 108, 116, 118, 124, 124, 136, 138, 138, 147, 153, 158, 161, 168, 168, 180, 182, 191, 197, 204, 207, 219, 225, 226, 232, 236, 239, 254, 254, 262, 289, 291, 309, 309, 338, 354, 354, 387, 395, 417, 421, 428, 437, 440, 445, 463, 467, 487, 491, 496, 516, 526, 535, 547, 560, 571, 586, 588, 597, 597, 624, 625, 631, 641, 659, 661, 685, 685, 694, 697, 701, 737, 739, 767, 798, 810, 817, 835, 906, 916, 933, 985, 993, 995, 1080, 1081, 1162, 1165, 1175, 1194, 1628, 1632, 1635, 1638, 1651, 1666, 1670, 1676, 1698, 1702, 3313, 3326, 3331, 3346, 3383, 3389, 3480, 3481, 3500, 3505, 3536, 3536, 3572, 3573, 3584, 3592, 3624, 3632, 3660, 3667], "q = (1/2, 1/2, 1/2)": [75, 78, 82, 85, 92, 95, 96, 112, 117, 118, 124, 131, 135, 140, 146, 147, 151, 156, 161, 162, 168, 175, 182, 194, 200, 200, 209, 216, 221, 230, 230, 238, 241, 249, 255, 264, 287, 290, 306, 313, 332, 355, 359, 384, 400, 417, 422, 426, 438, 442, 450, 453, 469, 483, 491, 503, 512, 530, 539, 543, 554, 573, 576, 591, 604, 607, 618, 620, 632, 647, 653, 665, 683, 686, 695, 696, 699, 735, 744, 761, 794, 812, 821, 832, 908, 912, 935, 985, 992, 996, 1079, 1082, 1162, 1168, 1177, 1189, 1629, 1631, 1634, 1640, 1651, 1667, 1670, 1676, 1698, 1702, 3314, 3325, 3333, 3346, 3384, 3386, 3481, 3481, 3500, 3506, 3535, 3536, 3573, 3573, 3584, 3592, 3625, 3630, 3663, 3664]}, "dispersion_cm-1": {"(ζ, 0, 0)": {"ζ = 0": [0, 0, 0, 82, 87, 89, 96, 101, 107, 123, 124, 130, 132, 140, 146, 149, 156, "…", 3589, 3613, 3636, 3662, 3663], "ζ = 1/4*": [37, 45, 77, 84, 92, 94, 107, 108, 116, 122, 127, 128, 136, 143, 149, "…", 3588, 3616, 3635, 3663, 3666], "ζ = 1/2": [49, 63, 85, 91, 99, 103, 108, 117, 118, 118, 127, 132, 139, 143, 149, "…", 3588, 3620, 3635, 3663, 3668]}, "(0, ζ, 0)": {"ζ = 0": [0, 0, 0, 82, 87, 89, 96, 101, 107, 123, 124, 130, 132, 142, 146, 147, 154, "…", 3608, 3613, 3622, 3657, 3662], "ζ = 1/4*": [31, 37, 67, 81, 89, 96, 103, 104, 109, 121, 126, 129, 134, 140, 146, "…", 3603, 3615, 3622, 3658, 3662], "ζ = 1/2": [49, 58, 67, 78, 100, 106, 109, 110, 113, 117, 127, 129, 132, 136, 145, "…", 3596, 3616, 3622, 3659, 3660]}, "(0, 0, ζ)": {"ζ = 0": [0, 0, 0, 82, 87, 91, 96, 101, 107, 122, 124, 128, 132, 140, 146, 147, 158, "…", 3589, 3613, 3623, 3662, 3664], "ζ = 1/4*": [24, 25, 41, 70, 76, 95, 99, 104, 106, 117, 123, 127, 133, 139, 145, "…", 3589, 3613, 3623, 3663, 3664], "ζ = 1/2": [44, 46, 50, 55, 82, 83, 99, 101, 106, 118, 123, 129, 130, 134, 147, "…", 3589, 3613, 3623, 3663, 3663]}}, "density_of_states": {"bin_width_cm-1": 200, "percent_of_modes": [20, 16, 16, 13, 7, 5, 0, 0, 8, 0, 0, 0, 0, 0, 0, 0, 5, 8, 3]}, "mean_frequency_cm-1": 1044, "mean_frequency_by_element_cm-1": {"Mg": 321, "H": 1688, "S": 686, "O": 448}, "debye_temperature_of_the_mean_frequency_K": 2002, "widest_gap_cm-1": 1597, "branch_groups": [{"branches": 36, "range_cm-1": [0, 274], "kinetic_energy_percent": {"O": 81}}, {"branches": 4, "range_cm-1": [283, 323], "kinetic_energy_percent": {"O": 71, "Mg": 17, "H": 10}}, {"branches": 3, "range_cm-1": [332, 363], "kinetic_energy_percent": {"O": 67, "Mg": 22, "H": 10}}, {"branches": 41, "range_cm-1": [384, 835], "kinetic_energy_percent": {"H": 60, "O": 31}}, {"branches": 2, "range_cm-1": [906, 925], "kinetic_energy_percent": {"H": 93}}, {"branches": 1, "range_cm-1": [933, 953], "kinetic_energy_percent": {"H": 90}}, {"branches": 1, "range_cm-1": [982, 985], "kinetic_energy_percent": {"H": 68, "O": 28}}, {"branches": 2, "range_cm-1": [992, 1003], "kinetic_energy_percent": {"O": 78, "H": 15}}, {"branches": 2, "range_cm-1": [1075, 1120], "kinetic_energy_percent": {"O": 63, "S": 35}}, {"branches": 4, "range_cm-1": [1142, 1205], "kinetic_energy_percent": {"O": 54, "S": 43}}, {"branches": 8, "range_cm-1": [1626, 1687], "kinetic_energy_percent": {"H": 93}}, {"branches": 2, "range_cm-1": [1697, 1716], "kinetic_energy_percent": {"H": 94}}, {"branches": 6, "range_cm-1": [3313, 3406], "kinetic_energy_percent": {"H": 94}}, {"branches": 2, "range_cm-1": [3478, 3493], "kinetic_energy_percent": {"H": 94}}, {"branches": 2, "range_cm-1": [3500, 3519], "kinetic_energy_percent": {"H": 95}}, {"branches": 2, "range_cm-1": [3532, 3547], "kinetic_energy_percent": {"H": 95}}, {"branches": 6, "range_cm-1": [3564, 3636], "kinetic_energy_percent": {"H": 94}}, {"branches": 2, "range_cm-1": [3657, 3672], "kinetic_energy_percent": {"H": 94}}], "zero_point_energy_meV_per_atom": 194.1, "vibrational_free_energy_meV_per_atom": {"50 K": 194, "100 K": 193, "200 K": 187, "298 K": 176, "600 K": 119, "1000 K": 1}, "vibrational_entropy_J_per_K_mol_atoms": {"50 K": 0.9, "100 K": 3.3, "200 K": 8.3, "298 K": 12.8, "600 K": 23.3, "1000 K": 32.9}, "isochoric_heat_capacity_J_per_K_mol_atoms": {"50 K": 2.0, "100 K": 5.1, "200 K": 9.6, "298 K": 12.7, "600 K": 17.3, "1000 K": 20.0}, "isochoric_specific_heat_at_298_K_J_per_g_K": 1.26, "mean_on_site_force_constant_N_per_m": {"Mg": 184, "H": 268, "S": 1259, "O": 483}, "rms_displacement_along_one_axis_at_298_K_Å": {"Mg": 0.109, "H": 0.189, "S": 0.099, "O": 0.135}, "rms_displacement_along_one_axis_at_0_K_Å": {"Mg": 0.056, "H": 0.145, "S": 0.045, "O": 0.071}, "rms_displacement_by_axis_at_298_K_Å": {"Mg": {"a": 0.111, "b": 0.113, "c": 0.105}, "H": {"a": 0.187, "b": 0.19, "c": 0.188}, "S": {"a": 0.096, "b": 0.1, "c": 0.098}, "O": {"a": 0.131, "b": 0.138, "c": 0.134}}}, "ground_state": {"method": "r²SCAN+rVV10", "program": "dft", "energy_above_hull_meV_per_atom": 12, "magnetic_order": "none"}, "notes_on_the_results": {"notes": ["The zone's boundary is listed only where a wave doubles the cell. The softest mode there has 73% of its kinetic energy on O and 13% on S.", "The displacements are rough, since they rest on long waves that slide layers, chains or molecules past one another.", "The remaining notes are on the crystal's structure and ground state.", "The crystal's relaxation moved far from the starting structure.", "Another structure of this formula, a measured one (COD 9007552) in space group P-1 too but with its atoms arranged differently, lies 11 meV per atom below the crystal."]}, "run_times": {"this_property": ["r²SCAN+rVV10 single point, 583 runs: from 8 s (42 atoms, 32 k-points) to 49 s (84 atoms, 16 k-points) on 16 vCPUs, summing to 4.0 h.", "r²SCAN DFPT permittivity and Born charges with their ground state (42 atoms, 32 k-points, further k-points of its own for the field's response): 32 s on 16 vCPUs (Intel Xeon).", "phonopy, phonon spectrum and thermal properties from given force constants (42 atoms): 86 s on 4 vCPUs (Intel Xeon).", "phonopy, phonon density of states from given force constants (42 atoms): 29 s on 4 vCPUs (Intel Xeon).", "phonopy, phonon dispersion from given force constants (42 atoms): 4 s on 4 vCPUs (Intel Xeon).", "Together these used 64 vCPU-hours."]}}